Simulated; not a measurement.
{"formula": "Na2Ca3PuO6", "space_group": "C2/m", "property": "electric field gradients and quadrupole couplings", "method": {"name": "r²SCAN+U (U = 1 eV on Pu)", "program": "dft", "known_error": "In our tests on 74 crystals, none a known magnet or with a U, 83 quadrupole couplings lay typically 10% from the measured ones, but small ones can be far off, and in four salts with nearly degenerate d orbitals Fe's Mössbauer splittings were mostly 1.6 to 3 times too large."}, "notes": ["The gradients are for atoms at rest. Vzz is the tensor's principal value of largest size. A coupling is the size of eQVzz/h, for the isotope's tabulated quadrupole moment Q (Stone, IAEA, INDC(NDS)-0833, 2021). A site's number counts its element's sites in the structure's order.", "Spin–orbit coupling is left out, which can move the gradients at and beside Pu. In our tests it moved some heavy elements' by next to nothing, and Bi's in Bi₂Se₃ by over half.", "The gradients are those of the magnetic state, whose order, uneven filling of the orbitals or slight distortion can give a site a gradient or an asymmetry that the structure's symmetry forbids. Where it makes a site's atoms differ, the largest is given. An NQR line leaves out the hyperfine field of that order, which would split it.", "The remaining notes are on the crystal's structure and ground state.", "r²SCAN+U can choose the wrong magnetic order, or give one to a crystal that really has none."], "caution": "The crystal's structure or ground state is in some doubt; see the notes after the results.", "structure": {"cell": {"a": 5.87, "b": 10.126, "c": 5.858, "beta": 109.44}, "sites": [["Na", "4g", 0, 0.1657, 0], ["Ca", "2c", 0, 0, 0.5], ["Ca", "4h", 0, 0.3272, 0.5], ["Pu", "2b", 0, 0.5, 0], ["O", "4i", 0.2797, 0, 0.249], ["O", "8j", 0.2393, 0.346, 0.2554]], "relaxed_in": "r²SCAN+U (U = 1 eV on Pu)", "starting_structure": "a calculated one from the Alexandria database"}, "values": {"sites": {"Na": {"Vzz_1e21_V_per_m2": 0.153, "asymmetry": 0.28, "Vzz_axis": "at 64° to its shortest bond (to O)", "isotope": "23Na", "quadrupole_coupling_size_MHz": 0.384, "highest_NQR_line_MHz": 0.194}, "Ca1": {"Vzz_1e21_V_per_m2": 4.56, "asymmetry": 0.51, "isotope": "43Ca", "quadrupole_coupling_size_MHz": 4.5, "highest_NQR_line_MHz": 0.938}, "Ca2": {"Vzz_1e21_V_per_m2": -1.98, "asymmetry": 0.51, "isotope": "43Ca", "quadrupole_coupling_size_MHz": 1.95, "highest_NQR_line_MHz": 0.407}, "Pu": {"Vzz_1e21_V_per_m2": null}, "O1": {"Vzz_1e21_V_per_m2": 1.24, "asymmetry": 0.44, "isotope": "17O", "quadrupole_coupling_size_MHz": 0.766, "highest_NQR_line_MHz": 0.222}, "O2": {"Vzz_1e21_V_per_m2": 1.12, "asymmetry": 0.09, "isotope": "17O", "quadrupole_coupling_size_MHz": 0.696, "highest_NQR_line_MHz": 0.208}}}, "ground_state": {"method": "r²SCAN+U", "program": "dft", "energy_above_hull_meV_per_atom": 0, "magnetic_order": "antiferromagnetic", "kind_of_order_is_decided_in_this_method": false}, "notes_on_the_results": {"notes": ["In 10²¹ V/m², Vzz comes out as −43.1 (asymmetry 0.14) at Pu. That isn't given as a value, since the f shell may be partly filled, and this calculation can't be relied on for which of its orbitals are filled.", "The remaining notes are on the crystal's structure and ground state.", "The ground state's moments on plutonium are the spins alone, without the orbital moments that spin–orbit coupling brings. The real moments on plutonium, and their order, may be quite different, or they may vanish.", "The magnetic order is undecided, since the lowest states are too close to rank with confidence.", "The gap depends on the order: in r²SCAN+U and on the same k-points, another state, with a net moment of 4.0 μB per formula unit, has a gap that is 0.14 eV narrower.", "The electrons with a U may settle in several states, and this is the lowest that a search found in this cell."]}, "run_times": {"this_property": ["r²SCAN+U single point with electric field gradients (24 atoms, 147 k-points, spin-polarised): 77 s on 16 vCPUs (Intel Xeon)."]}}